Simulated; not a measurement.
{"formula": "SrCo2(PO4)2", "space_group": "P-1", "property": "effective masses", "method": {"name": "r²SCAN+U without spin–orbit coupling or phonons, as the bare bands' conductivity masses, averaged over each edge's carriers at 300 K", "program": "The DFT code and BoltzTraP2 26.3.1"}, "notes": ["A carrier's mass is the harmonic mean over directions.", "The distance to the next band is the least at one k-point, among the states within 0.1 eV of the edge.", "The moments are held in their order, which a real crystal may have lost at 300 K. Another order, even of nearly the same energy, can halve or double a heavy mass.", "Values are capped at 50 mₑ. A heavier mass is only rough, and the interpolation's noise can make it far too light.", "These masses can depend strongly on the U, and with the same U two codes differed by a quarter in one of our tests. Real carriers in such a crystal may hop as small polarons, which are left out.", "The remaining notes are on the crystal's structure and ground state.", "A crystal with this formula and space group has been made, but this one began from another, predicted structure, and needn't have the same arrangement of atoms.", "In our tests on oxides, the gap in r²SCAN with a U missed measured ones by 0.5 eV on average, and was about as often too wide as too narrow.", "r²SCAN+U can choose the wrong magnetic order, or give one to a crystal that really has none."], "caution": "Some of these results are doubtful; see the notes after them.", "values": {"electron_mass_mₑ": "over 50", "electron_masses_by_direction_mₑ": {"at 10° from [1−10]": "over 50", "at 21° from [110]": "over 50", "at 5° from the normal to the ab plane": "over 50"}, "electron_density_of_states_mass_mₑ": 27, "effective_density_of_conduction_states_at_300_K_per_cm3": 3.6e+21, "distance_to_the_next_conduction_band_of_its_spin_eV": 0.0, "hole_mass_mₑ": "over 50", "hole_masses_by_direction_mₑ": {"at 8° from [1−10]": 27, "at 20° from [110]": "over 50", "at 2° from the normal to the ab plane": "over 50"}, "hole_density_of_states_mass_mₑ": 17, "effective_density_of_valence_states_at_300_K_per_cm3": 1.7e+21, "distance_to_the_next_valence_band_of_its_spin_eV": 0.01}, "structure": {"cell": {"a": 5.491, "b": 6.758, "c": 9.281, "alpha": 110.48, "beta": 101.31, "gamma": 98.18}, "sites": [["Sr", "2i", 0.25, 0.202, 0.448], ["Co", "2i", 0.1412, 0.8506, 0.058], ["Co", "2i", 0.4918, 0.3983, 0.149], ["P", "2i", 0.1077, 0.5767, 0.2647], ["P", "2i", 0.3408, 0.0262, 0.8015], ["O", "2i", 0.1202, 0.954, 0.8672], ["O", "2i", 0.1199, 0.4136, 0.1001], ["O", "2i", 0.1547, 0.4763, 0.7041], ["O", "2i", 0.1625, 0.8056, 0.2669], ["O", "2i", 0.2418, 0.9964, 0.6297], ["O", "2i", 0.322, 0.5467, 0.3841], ["O", "2i", 0.4557, 0.1129, 0.1874], ["O", "2i", 0.4886, 0.2638, 0.9145]], "relaxed_in": "r²SCAN+U (U = 2.3 eV on Co)", "starting_structure": "a calculated one from the Open Quantum Materials Database"}, "ground_state": {"method": "r²SCAN+U", "program": "dft", "energy_above_hull_meV_per_atom": 0, "magnetic_order": "antiferromagnetic"}, "notes_on_the_results": {"notes": ["Electrons: 270 mₑ at 10° from [1−10], 300 at 21° from [110] and 2000 at 5° from the normal to the ab plane, with a harmonic mean of 400. Their density-of-states mass, with all bands and valleys, is 27.4 mₑ. At the edge's own wavevector, the next band of its spin lies 0.02 eV higher. Among the states within 0.1 eV of the edge, that vertical distance falls to zero.", "Holes: 26.8 mₑ at 8° from [1−10], 63 at 20° from [110] and 280 at 2° from the normal to the ab plane, with a harmonic mean of 53. Their density-of-states mass, with all bands and valleys, is 16.9 mₑ. At the edge's own wavevector, the next band of its spin lies 0.07 eV lower. Among the states within 0.1 eV of the edge, that vertical distance falls to about 0.01 eV.", "The magnetic cell is twice as large as the crystal's primitive cell. That folds the bands, so the next band can be the same one, brought from another wavevector.", "A check of the slopes at some points suggests that the interpolation makes the holes about 8% too heavy."], "on_the_method": {"known_error": "We have no test on magnets or on bands as narrow as its electrons' and holes', whose masses depend strongly on the functional and the U, and whose real carriers often hop as small polarons."}}, "run_times": {"this_property": ["r²SCAN+U single point with band energies, 7 runs (52 atoms, 80 k-points, spin-polarised): from 84 s (bands at 32 k-points) to 4.0 min (bands at 160 k-points) on 16 vCPUs, summing to 20 min.", "BoltzTraP2, band interpolation and Boltzmann transport (52 atoms, 24 bands, 61 irreducible k-points): 5 s on 4 vCPUs (AMD EPYC).", "Together these used 5.5 vCPU-hours."]}}